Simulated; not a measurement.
{"formula": "Bi2CuMnO6", "space_group": "C2", "property": "infrared spectrum", "method": {"name": "r²SCAN+U (U = 1.7 eV on Mn), from the harmonic vibrations at Γ and the Born charges, with those charges from Berry phases, and with the electronic permittivity in HSE06", "program": "dft", "known_error": "In our tests of r²SCAN on 200 measured infrared and Raman lines of 41 crystals, half of the frequencies were within 1.6% and nine in ten within 7%, soft ones worst, but no intensity was compared with a measurement; none of those tests was on a magnet."}, "notes": ["In our tests HSE06's electronic permittivity was 5% below the measured one in MnO, and 7 to 25% below PBEsol+U's in four oxides.", "By symmetry, the optical modes are 13A + 14B, seen in both Raman and infrared spectra.", "Only a few kinds of bond are examined in naming a mode's motion, so it may also stretch others.", "The magnetic order has less symmetry than the atoms, and the modes are averaged over its domains, so any splitting that it causes is left out.", "The lines are at their harmonic, transverse frequencies. Stability away from Γ wasn't calculated. Intensities are areas, averaged over directions and for a mole of the formula as it's written. A relative one has the largest as 100. Brackets give the direction of the field that is absorbed. Only the main shares of the kinetic energy are given.", "r²SCAN can greatly overstate the polar distortion of a salt of Pb or Bi, and the frequencies and the static permittivity may then be well off.", "The values leave out spin–orbit coupling.", "The remaining notes are on the crystal's structure and ground state.", "r²SCAN binds monovalent Cu in oxides too weakly against divalent Cu and the metal, by about 0.1 eV for each Cu atom in our test against measurement. So it makes Cu₂O unstable against CuO and Cu, though the real one is stable.", "r²SCAN+U can choose the wrong magnetic order, or give one to a crystal that really has none."], "caution": "The crystal's structure or ground state is in some doubt; see the notes after the results.", "structure": {"cell": {"a": 9.785, "b": 5.374, "c": 5.328, "beta": 121.11}, "sites": [["Bi", "4c", 0.2491, 0, 0.7263], ["Cu", "2a", 0, 0.0452, 0], ["Mn", "2b", 0, 0.5547, 0.5], ["O", "4c", 0.0532, 0.3079, 0.2998], ["O", "4c", 0.0569, 0.804, 0.3089], ["O", "4c", 0.218, 0.5826, 0.8008]], "relaxed_in": "r²SCAN+U (U = 1.7 eV on Mn)", "starting_structure": "a calculated one from the Alexandria database"}, "values": {"infrared_active_lines": 27, "strongest_line_cm-1": 381, "its_intensity_km_per_mol": 1368, "total_intensity_km_per_mol": 10616, "highest_polar_longitudinal_frequency_cm-1": 651, "lines": [{"frequency_cm-1": 83, "symmetry": "A (∥ b)", "relative_intensity": 1, "raman_active": true, "kinetic_energy": "Bi 95%"}, {"frequency_cm-1": 86, "symmetry": "B (⊥ b)", "relative_intensity": 16, "raman_active": true, "kinetic_energy": "Bi 72%"}, {"frequency_cm-1": 96, "symmetry": "B (⊥ b)", "relative_intensity": 29, "raman_active": true, "kinetic_energy": "O 69%, Bi 20%"}, {"frequency_cm-1": 105, "symmetry": "A (∥ b)", "relative_intensity": 46, "raman_active": true, "kinetic_energy": "Bi 39%, O 33%, Cu 15%"}, {"frequency_cm-1": 118, "symmetry": "A (∥ b)", "relative_intensity": 6, "raman_active": true, "kinetic_energy": "Bi 92%"}, {"frequency_cm-1": 146, "symmetry": "B (⊥ b)", "relative_intensity": 23, "raman_active": true, "kinetic_energy": "Bi 52%, Cu 24%"}, {"frequency_cm-1": 153, "symmetry": "B (⊥ b)", "relative_intensity": 19, "raman_active": true, "kinetic_energy": "Cu 67%, O 20%"}, {"frequency_cm-1": 236, "symmetry": "B (⊥ b)", "relative_intensity": 31, "raman_active": true, "kinetic_energy": "O 70%, Mn 18%"}, {"frequency_cm-1": 254, "symmetry": "A (∥ b)", "relative_intensity": 40, "raman_active": true, "kinetic_energy": "O 55%, Cu 43%"}, {"frequency_cm-1": 257, "symmetry": "B (⊥ b)", "relative_intensity": 6, "raman_active": true, "kinetic_energy": "O 83%"}, {"frequency_cm-1": 262, "symmetry": "A (∥ b)", "relative_intensity": 16, "raman_active": true, "kinetic_energy": "O 77%"}, {"frequency_cm-1": 280, "symmetry": "B (⊥ b)", "relative_intensity": 62, "raman_active": true, "kinetic_energy": "Cu 52%, O 42%"}, {"frequency_cm-1": 312, "symmetry": "B (⊥ b)", "relative_intensity": 14, "raman_active": true, "kinetic_energy": "O 97%"}, {"frequency_cm-1": 317, "symmetry": "A (∥ b)", "relative_intensity": 0, "raman_active": true, "kinetic_energy": "O 89%"}, {"frequency_cm-1": 350, "symmetry": "A (∥ b)", "relative_intensity": 0, "raman_active": true, "kinetic_energy": "O 91%"}, {"frequency_cm-1": 363, "symmetry": "A (∥ b)", "relative_intensity": 13, "raman_active": true, "kinetic_energy": "O 70%, Mn 24%"}, {"frequency_cm-1": 381, "symmetry": "B (⊥ b)", "relative_intensity": 100, "raman_active": true, "kinetic_energy": "Mn 66%, O 29%"}, {"frequency_cm-1": 391, "symmetry": "B (⊥ b)", "relative_intensity": 66, "raman_active": true, "kinetic_energy": "O 80%, Mn 18%"}, {"frequency_cm-1": 402, "symmetry": "A (∥ b)", "relative_intensity": 53, "raman_active": true, "kinetic_energy": "O 89%"}, {"frequency_cm-1": 412, "symmetry": "A (∥ b)", "relative_intensity": 19, "raman_active": true, "kinetic_energy": "O 84%"}, {"frequency_cm-1": 447, "symmetry": "B (⊥ b)", "relative_intensity": 32, "raman_active": true, "kinetic_energy": "O 83%, Mn 16%"}, {"frequency_cm-1": 467, "symmetry": "B (⊥ b)", "relative_intensity": 24, "raman_active": true, "kinetic_energy": "O 92%", "motion": "stretches Mn–O and Cu–O"}, {"frequency_cm-1": 472, "symmetry": "A (∥ b)", "relative_intensity": 4, "raman_active": true, "kinetic_energy": "O 99%", "motion": "stretches Mn–O"}, {"frequency_cm-1": 513, "symmetry": "B (⊥ b)", "relative_intensity": 40, "raman_active": true, "kinetic_energy": "O 84%, Mn 15%", "motion": "stretches Mn–O"}, {"frequency_cm-1": 532, "symmetry": "A (∥ b)", "relative_intensity": 66, "raman_active": true, "kinetic_energy": "O 90%", "motion": "stretches Mn–O and Cu–O"}, {"frequency_cm-1": 574, "symmetry": "B (⊥ b)", "relative_intensity": 49, "raman_active": true, "kinetic_energy": "O 92%", "motion": "stretches Cu–O and Mn–O"}, {"frequency_cm-1": 622, "symmetry": "A (∥ b)", "relative_intensity": 2, "raman_active": true, "kinetic_energy": "O 99%", "motion": "stretches Mn–O and Cu–O"}]}, "ground_state": {"method": "r²SCAN+U", "program": "dft", "energy_above_hull_meV_per_atom": 71, "magnetic_order": "ferromagnetic", "kind_of_order_is_decided_in_this_method": false}, "notes_on_the_results": {"notes": ["The Born charges, as means over directions and each element's atoms, are 4.75 for Bi, 2.34 for Cu, 4.34 for Mn and −2.70 for O. A line's dipole needn't follow from the mean Born charges, since their principal values run from 1.66 to 2.85 for Cu, from 3.41 to 5.36 for Mn and from −3.80 to −1.74 for O.", "The remaining notes are on the crystal's structure and ground state.", "The crystal's relaxation began in space group C2/m with 10 atoms in the primitive cell, and didn't keep that symmetry.", "The magnetic order is undecided, since an order that lay near or below parallel spins in rougher runs has no final run on this structure.", "The crystal has moments on Cu, which has no U, and in our tests on such compounds the gap in r²SCAN+U was typically a third of HSE06's."]}, "run_times": {"this_property": ["r²SCAN+U finite-difference Γ-point phonons with their ground state (10 atoms, 210 k-points, spin-polarised): 10 min on 16 vCPUs (Intel Xeon).", "r²SCAN+U single point with Berry-phase polarisation, 61 runs (10 atoms, 7×7×7 k-mesh, spin-polarised): 20 to 56 s each on 16 vCPUs, summing to 34 min.", "HSE06 single point (10 atoms, 4×4×4 k-mesh, spin-polarised): 82 s on 16 vCPUs (Intel Xeon).", "HSE06 DFPT permittivity and Born charges with their ground state (10 atoms, 4×4×4 k-mesh, further k-points of its own for the field's response, spin-polarised): 15 min on 16 vCPUs (Intel Xeon).", "Together these used 16 vCPU-hours."]}}